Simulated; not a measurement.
{"formula": "Ag2VO2(AsO4)", "space_group": "P-1", "property": "band gap", "method": {"name": "HSE06, without phonons or spin–orbit coupling, but for the values that name the coupling", "program": "dft", "known_error": "In our tests on 25 oxides of early transition metals to which it gave 2 to 4 eV, HSE06 missed the measured gap, mostly an edge of absorption, by 0.4 eV on average, and was usually too wide."}, "notes": ["HSE06's band edges were sought on its k-mesh, at points where the ground state's bands lie at or near their edges, and where its own levels pointed to a narrower gap. So a place that symmetry doesn't fix is usually taken from those bands, and is only rough.", "Coordinates of k are in the reciprocal axes of the conventional cell.", "The remaining notes are on the crystal's structure and ground state.", "A crystal with this formula and space group has been made, but this one began from another, predicted structure, and needn't have the same arrangement of atoms."], "values": {"band_gap_eV": 2.91, "gap_type": "indirect", "valence_top_at": "near k = (0.35, 0.28, −0.18)", "conduction_bottom_at": "near k = (−0.1, 0.42, 0.19)", "least_direct_gap_eV": 2.96, "least_direct_gap_at": "zone-boundary point k = (0.5, −0.5, 0)", "band_gap_with_spin_orbit_eV": 2.88}, "structure": {"cell": {"a": 6.376, "b": 6.423, "c": 7.098, "alpha": 64.15, "beta": 87.3, "gamma": 89.47}, "sites": [["Ag", "2i", 0.0954, 0.3133, 0.3485], ["Ag", "2i", 0.1151, 0.89, 0.2106], ["V", "2i", 0.42, 0.8804, 0.7296], ["As", "2i", 0.3503, 0.3461, 0.8094], ["O", "2i", 0.119, 0.3963, 0.6927], ["O", "2i", 0.2314, 0.7896, 0.9083], ["O", "2i", 0.2952, 0.0022, 0.5001], ["O", "2i", 0.3115, 0.2258, 0.0741], ["O", "2i", 0.4947, 0.5925, 0.7201], ["O", "2i", 0.4966, 0.1653, 0.7421]], "relaxed_in": "r²SCAN", "starting_structure": "a calculated one from the Alexandria database"}, "ground_state": {"method": "r²SCAN", "program": "dft", "energy_above_hull_meV_per_atom": 1, "band_gap_eV": 1.7, "magnetic_order": "none"}, "notes_on_the_results": {"notes": ["The gap with spin–orbit coupling is HSE06's, less the 0.03 eV that the coupling takes from the gap in r²SCAN on this structure."]}, "run_times": {"this_property": ["HSE06 single point with band energies (20 atoms, 36 k-points, bands at 12 k-points): 35 s on 16 vCPUs (AMD EPYC).", "r²SCAN+SOC single point with band energies (20 atoms, 36 k-points, with a search for the band edges over many further k-points): 26 s on 16 vCPUs (AMD EPYC).", "Together these used 16 vCPU-minutes.", "Of these, the runs added for a study of the band edges with spin–orbit coupling (methods run: r²SCAN+SOC) used 6.9 vCPU-minutes.", "A calculation may also rest on runs that weren't added for it."]}}